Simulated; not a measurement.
{"formula": "Ru2TiSi", "space_group": "Fm-3m", "property": "relaxed structure and ground state", "method": {"name": "OFR2", "program": "VASP 6.6.1", "in_general": "The crystal is relaxed with density functional theory in VASP, a plane-wave PAW code, using OFR2, a meta-GGA functional that takes the density's Laplacian in place of the orbitals' kinetic energy, with spin. DFT starts from a learned potential's guess (PET-MAD or PET-OMat) where that lies near the starting structure, and from the starting structure too where the guess goes far. A few collinear magnetic orders are tried wherever a moment survives, and the relaxation keeps the starting symmetry unless such an order lowers it. All this is at 0 K, for perfectly ordered crystals, without zero-point energy, spin–orbit coupling, a Hubbard U or long-range dispersion forces. VASP gives the energies, forces and stresses, and our own optimiser moves the atoms and the cell, with the stress corrected for the finite cutoff. In our tests 14 of 17 magnets with up to four atoms gave a result, for 4 to 38 core-hours each, and most larger ones hadn't after three hours on 16 CPUs. Its stress missed its energy's slope by enough to move the volumes of elemental H, Mn and Fe by 4 to 5%, and its forces on Zr were noisy by up to 0.08 eV/Å. Two elements that it doesn't take here converged in it to energies that seem too low by over 0.1 eV per atom, and a compound could do the same.", "caveats": ["In our tests this functional took one or more elements, which it isn't run on, to energies that seem too low by over 0.1 eV per atom. A compound could do the same."]}, "values": {"volume_Å3_per_atom": 13.13, "density_g_per_cm3": 8.79, "formation_energy_eV_per_atom": -0.891, "band_gap_eV": 0.05, "least_direct_gap_eV": 0.6, "magnetic_order": "none"}, "structure": {"cell": {"a": 5.945}, "sites": [["Ru", "8c", 0.25, 0.25, 0.25], ["Ti", "4a", 0, 0, 0], ["Si", "4b", 0.5, 0.5, 0.5]], "relaxed_in": "OFR2", "starting_structure": "a calculated one from the Materials Cloud three-dimensional crystals database, as copied in the data set Massive Atomic Diversity", "before_relaxation": {"space_group": "Fm-3m", "cell": {"a": 5.933}, "sites": [["Ru", "8c", 0.25, 0.25, 0.25], ["Ti", "4a", 0, 0, 0], ["Si", "4b", 0.5, 0.5, 0.5]]}}, "notes_on_the_results": {"notes": ["Relaxed Ru₂TiSi: space group Fm-3m, 4 atoms in the primitive cell, 13.13 Å³ per atom, 8.79 g/cm³", "Neighbours: Ru has 4 Ti at 2.57 Å, 4 Si at 2.57 Å and 6 Ru at 2.97 Å. Ti has 8 Ru at 2.57 Å and 6 Si at 2.97 Å. Si has 8 Ru at 2.57 Å and 6 Ti at 2.97 Å.", "Formation energy: −0.891 eV per atom, from hcp Ru (space group P6_3/mmc), hcp Ti (space group P6_3/mmc) and Si (space group Fd-3m).", "Magnetism: no moments. No lower state came from starting with parallel spins.", "Band gap (OFR2): 0.05 eV, indirect, from Γ to X. The least direct gap is 0.60 eV, at Γ."]}, "run_times": {"this_calculation": ["The learned potential PET-MAD, first guess at the structure, which DFT may not use (4 atoms): 12 s on 4 vCPUs (Intel Xeon).", "VASP, OFR2 single point, 4 runs (4 atoms): from 40 s (5×5×5 k-mesh, spin-polarised, light settings) to 57 s (432 k-points, spin-polarised, light settings) on 4 vCPUs (AMD EPYC), summing to 3.2 min.", "The learned potential PET-OMat, finite-difference Hessian to precondition DFT's relaxation, 3 runs (4 atoms): 7 to 12 s each on 4 vCPUs (AMD EPYC), summing to 28 s.", "VASP, OFR2 relaxation, 2 runs (4 atoms, 3 steps): 2.0 min (7×7×7 k-mesh) and 2.3 min (6×6×6 k-mesh) on 4 vCPUs.", "VASP, OFR2 relaxation (4 atoms, 13×13×13 k-mesh, 3 steps): 1.9 min on 16 vCPUs (Intel Xeon).", "VASP, OFR2 single point with band energies (4 atoms, 1,024 k-points, bands at 90 k-points): 2.8 min on 4 vCPUs (Intel Xeon).", "Together these used 76 vCPU-minutes."]}}